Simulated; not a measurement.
{"conductor": "Ag (fcc)", "space_group": "Fm-3m (225)", "shape": "a free-standing wire along [110]", "atoms_in_the_bare_cut's_repeat": "Ag30", "nominal_diameter_nm_at_r²SCAN's_lattice": 1.51, "series": ["The wires of Ag (fcc) along [110]"], "about": "The ballistic conductance counts the channels that are open along the current, with the atoms at rest. It's the most that this perfect periodic structure could pass, with ideal contacts, and isn't a resistivity: a real line conducts far less once it's longer than a mean free path, and roughness can scatter its surface's states most.", "method": "Plane-wave PAW DFT in VASP, in r²SCAN, PBEsol, RPBE and PBEsol+SOC, at 450 eV, with the datasets Ag, about 11 Å of vacuum and no dipole correction. The structure is r²SCAN's, and in PBEsol and RPBE it's scaled evenly to that method's own bulk volume, without being relaxed again. PBEsol+SOC adds spin–orbit coupling to PBEsol's converged potential, without further self-consistency. The self-consistent run, which gives the work function, has a Gaussian smearing of 0.06 eV, and k-points that span 60 Å or more. In its fixed potential we took the bands and their slopes at 66 k-points in r²SCAN, on a mesh that is 3 times as fine near the Fermi level. Our own script then continued each level linearly across its cell of that mesh, found the chemical potential at 300 K, and averaged the number of open channels over the electrons' energies. The bulk's values are calculated likewise, along the same direction. The nominal diameter and cross-section are those of a cylinder that holds the conductor's atoms at the bulk's mean volume for an atom. The excess energy is at 0 K, over as much of the bulk crystal as its atoms make. 1 fΩ m² is 10⁻¹⁵ Ω m², and one quantum is 77.5 µS.", "structure_found_by": "Of the round cuts of about this diameter through the crystal, we took the one that breaks the fewest bonds for its girth, by a count of bonds and not by DFT. It keeps r²SCAN's bulk lattice along its axis, in the shortest repeat. PBEsol relaxed all its atoms, both as cut and from a shaken start with no symmetry. The shaken one ended no lower, to within 9 meV, so r²SCAN then relaxed the other. Longer repeats and other packings weren't searched, so it needn't be the lowest form, and a real wire might reconstruct or break up. r²SCAN's relaxation has 0.1 eV of smearing, and k-points that span 40 Å or more. With those it also tried a start with parallel moments and one with mixed signs. No moment of 0.1 μB stayed that lowers the cell by 3 meV, so the final runs start with no spin. r²SCAN was also searched again with its final run's settings, from parallel and mixed moments, and the lowest settled state is taken if it's over 3 meV lower, in that method alone and with no further relaxation.", "tests": "Our sums gave free electrons' exact conductance within 1% in one, two and three dimensions, but they can miscount at a node or a small gap, usually upwards, unless the mesh there is very fine. Several metals' bulk conductances are within about 1% of those that a second code, our DFT code, gave by another method, and CoSi's and CuAl2's within 3%. A finer mesh moved most tested bulks' by at most about 1%. In six wires, of Cu, Ru, Mo, NiAl, CoSi and NbAs, a cutoff of 600 eV, 5 Å more vacuum or denser k-points in the self-consistent run moved r²SCAN's conductance by at most 1.3%, its excess energy by 0.2% and its work function by 0.09 eV (2%). Two other settings matter more. ", "lab_check": "The conductance hasn't been checked against measurements. The work functions missed our check, on 24 clean faces of ten elements, in films of 1.5 nm or more, against Derry, Kern and Worth's recommended values (as arXiv:1902.07811 quotes them). On average r²SCAN's were 0.28 eV (5.9%) off, PBEsol's 0.20 eV (4.2%) and RPBE's 0.41 eV (8.7%), mostly too low, where our mark was 5%. Their changes between faces were 38 to 43% off, against a mark of 35%, though about 89% had the right sign.", "results": {"r²SCAN": {"ballistic_conductance_along": {"[110]": {"in_quanta_of_2e2_over_h": 22.4, "per_area_of_the_cross_section_per_fOhm_m2": 0.97, "the_bulk's_per_fOhm_m2": 0.907, "over_the_bulk's": 1.07, "quanta_with_the_chemical_potential_shifted_by_eV": {"-0.2": 21.5, "-0.1": 22.8, "+0.1": 22.0, "+0.2": 21.3}, "conductivity_over_the_bulk's_if_all_states_had_one_lifetime": 0.952}}, "density_of_states_at_the_chemical_potential_per_eV_and_atom_of_the_conductor": 0.309, "the_bulk's_density_of_states": 0.258, "work_function_eV": 4.29, "excess_energy_eV_per_atom": 0.294, "excess_energy_per_nominal_surface_J_m2": 1.03}, "PBEsol": {"lengths_scaled_by": 0.9872, "ballistic_conductance_along": {"[110]": {"in_quanta_of_2e2_over_h": 21.7, "per_area_of_the_cross_section_per_fOhm_m2": 0.967, "the_bulk's_per_fOhm_m2": 0.925, "over_the_bulk's": 1.05, "quanta_with_the_chemical_potential_shifted_by_eV": {"-0.2": 20.8, "-0.1": 21.7, "+0.1": 20.3, "+0.2": 19.2}, "conductivity_over_the_bulk's_if_all_states_had_one_lifetime": 0.908}}, "density_of_states_at_the_chemical_potential_per_eV_and_atom_of_the_conductor": 0.305, "the_bulk's_density_of_states": 0.262, "work_function_eV": 4.45, "excess_energy_eV_per_atom": 0.313, "excess_energy_per_nominal_surface_J_m2": 1.12}, "RPBE": {"lengths_scaled_by": 1.0253, "ballistic_conductance_along": {"[110]": {"in_quanta_of_2e2_over_h": 22.3, "per_area_of_the_cross_section_per_fOhm_m2": 0.92, "the_bulk's_per_fOhm_m2": 0.867, "over_the_bulk's": 1.06, "quanta_with_the_chemical_potential_shifted_by_eV": {"-0.2": 19.8, "-0.1": 20.8, "+0.1": 22.0, "+0.2": 21.5}, "conductivity_over_the_bulk's_if_all_states_had_one_lifetime": 0.945}}, "density_of_states_at_the_chemical_potential_per_eV_and_atom_of_the_conductor": 0.354, "the_bulk's_density_of_states": 0.284, "work_function_eV": 4.1, "excess_energy_eV_per_atom": 0.188, "excess_energy_per_nominal_surface_J_m2": 0.62}, "PBEsol+SOC": {"lengths_scaled_by": 0.9872, "ballistic_conductance_along": {"[110]": {"in_quanta_of_2e2_over_h": 21.7, "per_area_of_the_cross_section_per_fOhm_m2": 0.966, "the_bulk's_per_fOhm_m2": 0.925, "over_the_bulk's": 1.04, "quanta_with_the_chemical_potential_shifted_by_eV": {"-0.2": 20.3, "-0.1": 21.5, "+0.1": 19.7, "+0.2": 19.0}, "conductivity_over_the_bulk's_if_all_states_had_one_lifetime": 0.906}}, "density_of_states_at_the_chemical_potential_per_eV_and_atom_of_the_conductor": 0.307, "the_bulk's_density_of_states": 0.263}}, "agreement_on_the_conductance_per_area": {"[110]": {"range_across_methods_as_percent_of_their_mean": 5, "it_is": "above the bulk's in every method"}}, "inside_the_wire": {"about": "In r²SCAN. The shares of the conductance along [110] weigh each state by its projections on the atoms' spheres, which favour d orbitals.", "a_bond_joins_atoms_of_the_ideal_cut_within_A": 3.48, "percent_of_the_bulk's_bonds_lost": 17, "mean_change_in_a_bond's_length_percent": -0.6, "widest_distance_across_between_nuclei_A": 14.2, "percent_of_atoms_that_lost_a_bond": 53, "percent_of_the_conductance_on_those": 53}, "structure_in_r²SCAN": {"repeat_A": [[2.9027, 0.0, 0.0]], "currents'_directions": {"[110]": [1.0, 0.0, 0.0]}, "atoms_A": [["Ag", 0.0, 7.211, 9.859], ["Ag", 0.0, 5.539, 12.224], ["Ag", 1.451, 8.046, 12.224], ["Ag", 1.451, 4.704, 9.86], ["Ag", 1.451, 6.368, 7.497], ["Ag", 1.451, 9.72, 9.867], ["Ag", 0.0, 8.865, 7.521], ["Ag", 1.451, 6.382, 14.587], ["Ag", 1.451, 3.03, 12.217], ["Ag", 0.0, 10.541, 12.232], ["Ag", 0.0, 3.864, 7.51], ["Ag", 0.0, 2.209, 9.851], ["Ag", 0.0, 8.886, 14.573], ["Ag", 0.0, 3.885, 14.563], ["Ag", 0.0, 5.556, 5.109], ["Ag", 0.0, 12.242, 9.837], ["Ag", 1.451, 8.01, 5.115], ["Ag", 1.451, 11.418, 7.525], ["Ag", 1.451, 1.369, 7.502], ["Ag", 1.451, 11.381, 14.582], ["Ag", 0.0, 7.194, 16.975], ["Ag", 0.0, 0.508, 12.246], ["Ag", 1.451, 12.956, 12.186], ["Ag", 1.451, 3.104, 5.218], ["Ag", 1.451, 1.332, 14.559], ["Ag", 1.451, 4.74, 16.968], ["Ag", 0.0, 10.471, 5.25], ["Ag", 1.451, 9.646, 16.865], ["Ag", 1.451, -0.206, 9.898], ["Ag", 0.0, 2.279, 16.833]]}, "run_times": ["r²SCAN relaxation of a bulk crystal, in VASP (1 atoms): 16 s on 16 vCPUs (Intel Xeon).", "r²SCAN bands of a bulk crystal, in VASP (1 atoms): 154 s on 16 vCPUs (AMD EPYC).", "PBEsol relaxation of a bulk crystal, in VASP, 2 runs (1 atoms): 5 to 8 s each on 16 vCPUs (Intel Xeon).", "PBEsol bands of a bulk crystal, in VASP (1 atoms): 69 s on 16 vCPUs (AMD EPYC).", "RPBE relaxation of a bulk crystal, in VASP, 2 runs (1 atoms): 6 to 12 s each on 16 vCPUs (Intel Xeon).", "RPBE bands of a bulk crystal, in VASP (1 atoms): 113 s on 16 vCPUs (Intel Xeon).", "PBEsol bands with spin–orbit coupling of a bulk crystal, in VASP (1 atoms): 325 s on 16 vCPUs (Intel Xeon).", "PBEsol relaxation of a wire, in VASP, 2 runs (30 atoms): 560 to 730 s each on 32 vCPUs (AMD EPYC, Intel Xeon).", "r²SCAN relaxation of a wire, in VASP (30 atoms): 979 s on 32 vCPUs (AMD EPYC).", "r²SCAN single point of a wire, in VASP, 4 runs (30 atoms): 1,100 to 2,397 s each on 32 vCPUs (AMD EPYC, Intel Xeon).", "r²SCAN bands of a wire, in VASP (30 atoms): 3,669 s on 32 vCPUs (AMD EPYC).", "r²SCAN single point of a bulk crystal, in VASP (1 atoms): 159 s on 16 vCPUs (AMD EPYC).", "PBEsol bands of a wire, in VASP (30 atoms): 1,582 s on 32 vCPUs (AMD EPYC).", "PBEsol single point of a bulk crystal, in VASP (1 atoms): 32 s on 16 vCPUs (AMD EPYC).", "RPBE bands of a wire, in VASP (30 atoms): 2,077 s on 32 vCPUs (AMD EPYC).", "RPBE single point of a bulk crystal, in VASP (1 atoms): 54 s on 16 vCPUs (Intel Xeon).", "PBEsol bands with spin–orbit coupling of a wire, in VASP (30 atoms): 8,851 s on 32 vCPUs (AMD EPYC)."]}